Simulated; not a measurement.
{"formula": "Sr2BN2Br", "space_group": "R-3m", "property": "quasiparticle band gap", "method": {"name": "G₀W₀ from r²SCAN, without phonons or spin–orbit coupling, but for the values that name the coupling", "program": "dft", "known_error": "In our tests on 44 semiconductors without heavy atoms, none an oxide, G₀W₀ from r²SCAN missed the measured band gap by 0.15 eV on average, and was more often too wide."}, "notes": ["For the gap with spin–orbit coupling, each band edge is moved as the coupling moves it in r²SCAN.", "Excitons absorb light below this gap: in our calculations on halides by 0.1 eV in a network with a narrow gap, as in PbI₂, and by 0.5 to 2.3 eV where the gap is wide or the complexes are separate, as in NaCl, LiF and Cs₂TiBr₆.", "The DFT code gives the quasiparticle levels, and our own scripts extrapolate them in plane waves and k-points and interpolate them onto a denser mesh of k-points.", "Coordinates of k are in the reciprocal axes of the conventional cell."], "values": {"band_gap_eV": 4.31, "gap_type": "indirect", "valence_top_at": "zone-boundary point k = (0.5, 0, 0.5)", "conduction_bottom_at": "Γ", "least_direct_gap_eV": 4.76, "least_direct_gap_at": "Γ", "numerical_error_eV": 0.07, "quasiparticle_weight_at_valence_top": 0.78, "quasiparticle_weight_at_conduction_bottom": 0.85, "gap_between_the_same_states_in_r²SCAN_eV": 2.84, "gap_between_the_same_states_with_bare_exchange_eV": 9.9, "band_gap_with_spin_orbit_eV": 4.31, "least_direct_gap_with_spin_orbit_eV": 4.76}, "structure": {"cell": {"a": 4.121, "c": 26.585}, "sites": [["Sr", "6c", 0, 0, 0.252], ["B", "3a", 0, 0, 0], ["N", "6c", 0, 0, 0.0505], ["Br", "3b", 0, 0, 0.5]], "relaxed_in": "r²SCAN", "starting_structure": "a calculated one from the Materials Project"}, "ground_state": {"method": "r²SCAN", "program": "dft", "energy_above_hull_meV_per_atom": 0, "band_gap_eV": 2.84, "magnetic_order": "none"}, "notes_on_the_results": {"notes": ["On 64 k-points, with the screening and the empty bands cut off at 100 eV, G₀W₀'s gap is an unconverged 3.92 eV. Extrapolating the mesh, from 32 and 64 points, changes that by −0.01 eV. Extrapolating the basis, by runs with harder PAW files and cutoffs of up to 260 eV on a coarser mesh, and by a remainder that is fitted to higher cutoffs in small cells, changes it by +0.41 eV. An edge lies between the mesh's points, where the correction is interpolated. The numerical error is about ±0.07 eV, mostly from the basis.", "Spin–orbit coupling changes r²SCAN's gap by under 0.02 eV."]}, "run_times": {"this_property": ["G₀W₀@r²SCAN quasiparticle energies with their ground state, 6 runs (6 atoms): from 6 s (4 k-points, 316 bands, 100 eV screening cutoff) to 20 s (4 k-points, 1,266 bands, 260 eV screening cutoff) on 4 vCPUs (Intel Xeon), summing to 73 s.", "r²SCAN single point with band energies (6 atoms, 100 k-points, bands at 10 k-points): 6 s on 4 vCPUs (Intel Xeon).", "r²SCAN+SOC single point with band energies (6 atoms, 100 k-points, with a search for the band edges over many further k-points): 5 s on 16 vCPUs (AMD EPYC).", "Together these used 6.6 vCPU-minutes."]}}